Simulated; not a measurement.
{"formula": "La4CuO7", "space_group": "C2/m", "property": "surface energy and band edges", "of": {"face": "(3 0 -2)", "termination": "O (out of La2CuO5), with O at 0.18 Å, La at 0.30 Å, La2CuO4 (out of La2CuO5) at 2.09 Å and O at 2.26 Å beneath it as cut"}, "method": {"name": "r²SCAN on a slab", "program": "dft"}, "notes": ["The cut isn't flat, but goes round some atoms.", "The cut breaks 20.5 La–O (2.42 to 2.88 Å) bonds per nm², for the two new faces together.", "The slab is bare and stoichiometric. A learned potential (PET-OMat) chose its cut and starting positions, from which r²SCAN relaxed it, with its middle held.", "The remaining notes are on the crystal's structure and ground state.", "r²SCAN can choose the wrong magnetic order, or give one to a crystal that really has none."], "caution": "The crystal's structure or ground state is in some doubt; see the notes after the results.", "structure": {"cell": {"a": 13.37, "b": 4.047, "c": 9.219, "beta": 133.11}, "sites": [["La", "4i", 0.2551, 0, 0.8482], ["La", "4i", 0.4177, 0, 0.6185], ["Cu", "2a", 0, 0, 0], ["O", "2b", 0, 0.5, 0], ["O", "4i", 0.0823, 0, 0.894], ["O", "4i", 0.2046, 0, 0.5559], ["O", "4i", 0.3669, 0, 0.2987]], "relaxed_in": "r²SCAN", "starting_structure": "a calculated one, made by putting other elements into a structure from the Materials Project or the Crystallography Open Database and relaxing it with the learned potential PET-OMat", "slab": {"atoms": 192, "thickness_A": 16.6, "surface_cell": {"a": 8.09, "b": 21.66, "gamma": 90.0}}}, "values": {"surface_energy_J_per_m2": null, "ionisation_energy_eV": null, "electron_affinity_eV": null}, "ground_state": {"method": "r²SCAN", "program": "dft", "energy_above_hull_meV_per_atom": 0, "magnetic_order": "antiferromagnetic"}, "notes_on_the_results": {"notes": ["The slab, or the cell that it's set against, may not have kept the crystal's state of spins and orbitals, since the slab has under a quarter of that cell's gap. More than 3.5 Å below the face, neighbouring atoms move 0.6 Å against each other as the slab relaxes, so it may no longer be a piece of this crystal. So its figures are unreliable, and none is given as a value.", "The remaining notes are on the crystal's structure and ground state.", "Without a U, the gap in r²SCAN of a compound with moments on an open d shell can be several times too narrow."], "on_the_method": {"known_error": "None applies, since it gives no value."}}, "run_times": {"this_property": ["The learned potential PET-OMat, first guess at the structure, which DFT may not use (24 atoms): 11 s on 4 vCPUs (AMD EPYC).", "The learned potential PET-OMat, screening and relaxations of candidate slabs, 6 runs: from 13 s (at most 96 atoms) to 7.9 min (at most 96 atoms, 13 faces) on 16 vCPUs (AMD EPYC), summing to 16 min.", "r²SCAN relaxation in a fixed cell, 6 runs (spin-polarised, cell with vacuum): from 22 s (48 atoms, 6 k-points, 6 steps) to 6.3 min (120 atoms, 10 k-points, 5 steps) on 16 vCPUs (AMD EPYC), summing to 17 min.", "r²SCAN relaxation in a fixed cell (192 atoms, 10 k-points, spin-polarised, cell with vacuum, 9 steps): 11 min on 32 vCPUs (AMD EPYC).", "r²SCAN single point, 11 runs (spin-polarised): from 8 s (24 atoms, 36 k-points) to 6.5 min (192 atoms, 3 k-points, cell with vacuum) on 16 vCPUs (AMD EPYC), summing to 17 min.", "r²SCAN single point, 4 runs (spin-polarised, cell with vacuum): from 4.6 min (120 atoms, 21 k-points) to 39 min (192 atoms, 21 k-points) on 32 vCPUs, summing to 75 min.", "r²SCAN single point with band energies, 2 runs (spin-polarised): 7 s (24 atoms, 18 k-points, bands at 1 k-point) and 1.7 min (72 atoms, 9 k-points, bands at 20 k-points, cell with vacuum) on 16 vCPUs (AMD EPYC).", "r²SCAN single point with band energies, 2 runs (spin-polarised, cell with vacuum): 8.1 min (216 atoms, 8 k-points, bands at 10 k-points) and 38 min (192 atoms, 21 k-points, bands at 11 k-points) on 32 vCPUs.", "HSE06 single point with band energies (24 atoms, 18 k-points, bands at 3 k-points, spin-polarised): 53 s on 16 vCPUs (AMD EPYC).", "HSE06 single point (48 atoms, 4 k-points, spin-polarised, cell with vacuum): 43 min on 16 vCPUs (AMD EPYC).", "HSE06 single point, out of memory (144 atoms, 2 k-points, spin-polarised, cell with vacuum): 26 s on 16 vCPUs (AMD EPYC).", "Together these used 96 vCPU-hours.", "These runs were for 4 cuts of its faces together."]}}